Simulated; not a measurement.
{"formula": "K3ScU2Se6", "space_group": "C2/m", "property": "effective masses", "method": {"name": "r²SCAN+rVV10 without spin–orbit coupling or phonons, as the bare bands' conductivity masses, averaged over each edge's carriers at 300 K", "program": "The DFT code and BoltzTraP2 26.3.1", "known_error": "We have no test on magnets or on f bands, whose masses depend strongly on the functional."}, "notes": ["A carrier's mass is the harmonic mean over directions.", "The distance to the next band is the least at one k-point, among the states within 0.1 eV of the edge.", "A density-of-states mass is that of one band with both spins which would hold as many carriers.", "The moments are held in their order, which a real crystal may have lost at 300 K. Another order, even of nearly the same energy, can halve or double a heavy mass.", "Values are capped at 50 mₑ. A heavier mass is only rough, and the interpolation's noise can make it far too light.", "In reality an actinide's 5f bands are much changed by spin–orbit coupling and by correlation, which are left out, so the figures for any edge that is made of them are only a rough guide.", "Coordinates of k are in the reciprocal axes of the conventional cell.", "The remaining notes are on the crystal's structure and ground state.", "A partly filled 5f shell has several states in r²SCAN, and a calculation can end in one that is up to 0.1 eV per atom above the lowest, with another gap and another ranking of the magnetic orders.", "The ground state's moments on uranium are the spins alone, without the orbital moments that spin–orbit coupling brings. The real moments on uranium, and their order, may be quite different, or they may vanish.", "r²SCAN puts the filled 5f levels of uranium too high and the empty ones too low, so the real gap may be much wider than r²SCAN's.", "With spin–orbit coupling a gap in r²SCAN+rVV10 is usually too narrow, so it needn't be nearer the real one than the gap without.", "r²SCAN+rVV10 can choose the wrong magnetic order, or give one to a crystal that really has none."], "caution": "Some of these results are doubtful; see the notes after them.", "values": {"electron_mass_mₑ": 0.33, "electron_masses_by_direction_mₑ": {"along b": 0.25, "along a": 0.26, "normal to the ab plane": 0.88}, "electron_density_of_states_mass_mₑ": 0.6, "effective_density_of_conduction_states_at_300_K_per_cm3": 1.2e+19, "conduction_bottom_at": "zone-boundary point k = (0, 1, 0)", "distance_to_the_next_conduction_band_of_its_spin_eV": 0.39, "distance_to_the_conduction_bottom_of_the_other_spin_eV": 0.32, "hole_mass_mₑ": 2.1, "hole_masses_by_direction_mₑ": {"along b": 1.4, "along a": 1.4, "normal to the ab plane": "over 50"}, "hole_density_of_states_mass_mₑ": 6.0, "effective_density_of_valence_states_at_300_K_per_cm3": 3.7e+20, "valence_top_at": "zone-boundary point k = (0, 1, 0)", "distance_to_the_next_valence_band_of_its_spin_eV": 0.0, "distance_to_the_valence_top_of_the_other_spin_eV": 2.1}, "structure": {"cell": {"a": 7.264, "b": 12.597, "c": 7.946, "beta": 107.81}, "sites": [["K", "2a", 0, 0, 0], ["K", "4g", 0, 0.3303, 0], ["Sc", "2d", 0, 0.5, 0.5], ["U", "4h", 0, 0.1665, 0.5], ["Se", "4i", 0.254, 0, 0.7082], ["Se", "8j", 0.2272, 0.3421, 0.7076]], "relaxed_in": "r²SCAN+rVV10", "starting_structure": "a calculated one from the Alexandria database"}, "ground_state": {"method": "r²SCAN+rVV10", "program": "dft", "energy_above_hull_meV_per_atom": 11, "magnetic_order": "ferromagnetic", "kind_of_order_is_decided_in_this_method": false}, "notes_on_the_results": {"notes": ["Spin–orbit coupling, which is left out, takes much of r²SCAN+rVV10's gap, so the real masses may be far from these, and even several times lighter.", "Holes, whose edge lies at the zone-boundary point k = (0, 1, 0): 1.40 mₑ along b, 1.43 along a and 51 normal to the ab plane, with a harmonic mean of 2.10. Their density-of-states mass, that of one band with both spins which would hold as many carriers as all their valleys do, is 6.01 mₑ. At the edge's own wavevector, the next band of its spin lies 0.14 eV lower. Among the states within 0.1 eV of the edge, that vertical distance falls to zero. The other spin's edge lies about 2.10 eV lower.", "The gap of these bands, 0.12 eV, is well under HSE06's, 0.89, so a light band's mass is probably too light.", "The remaining notes are on the crystal's structure and ground state.", "The magnetic order is undecided, since an order that lay near or below parallel spins in rougher runs has no final run on this structure."]}, "run_times": {"this_property": ["r²SCAN+rVV10 single point with band energies, 5 runs (12 atoms, 120 k-points, spin-polarised): from 59 s (bands at 292 k-points) to 1.9 min (bands at 262 k-points) on 16 vCPUs (Intel Xeon), summing to 6.7 min.", "BoltzTraP2, band interpolation and Boltzmann transport (12 atoms, 10 bands, 618 irreducible k-points): 8 s on 4 vCPUs (Intel Xeon).", "Together these used 1.8 vCPU-hours."]}}